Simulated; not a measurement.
{"formula": "MoPd3Pt3", "space_group": "P6_3/m", "property": "orbital make-up of the electronic states", "method": {"name": "r²SCAN, with Löwdin's projections of the states", "program": "our DFT code", "known_error": "In our tests on 61 crystals, our DFT code and VASP agreed within 0.05 eV on a centre and 1 point on a share nine times in ten, but another choice of orbitals often changes a share by 10 to 60% of itself, and typically moves a centre by 0.1 eV, or by 0.3 for an early metal's d and 0.7 for a metal's p."}, "notes": ["Our DFT code projects the states on free atoms' orbitals, made orthogonal by Löwdin's method, and our own script averages over energy, so counts and shares are approximate.", "A shell's centre is the mean energy of the middle 80% of its filled states, over all its element's atoms, and its marks are the means around their 10% and 90% points. Its count includes its share of the bonds, so a formally empty shell has one too.", "Energies are from the Fermi level, and states are counted down to −12 eV, or −17 for Mo 4d. A shell may have gaps between its marks, so its centre is a mean and needn't be a level. Weight in a distant band can pull a mark far out, and the centre too.", "Densities of states are of both spins, and are converged to about 5%, except beside narrow peaks and in dips. Those at the Fermi level are averaged over about 0.1 eV, so beside a steep edge they take in its tail.", "The rest of the states lies in shells that aren't named, such as most elements' outer s, or in no orbital, as between the atoms. Most metals' empty p shells aren't projected on, so their neighbours' counts and shares take in part of that weight.", "These states are calculated without spin–orbit coupling, which would split Pt 5d."], "structure": {"cell": {"a": 7.348, "c": 4.504}, "sites": [["Mo", "2c", "1/3", "2/3", 0.25], ["Pd", "6h", 0.0563, 0.2437, 0.25], ["Pt", "6h", 0.4784, 0.3827, 0.25]], "relaxed_in": "r²SCAN", "starting_structure": "a calculated one from the Open Quantum Materials Database"}, "values": {"filled_shells": {"Mo 4d": {"electrons_per_atom": 5.0, "centre_eV": -3.35, "lower_mark_eV": -6.2, "upper_mark_eV": -0.7}, "Pd 4d": {"electrons_per_atom": 9.3, "centre_eV": -2.85, "lower_mark_eV": -5.2, "upper_mark_eV": -0.7}, "Pt 5d": {"electrons_per_atom": 8.9, "centre_eV": -3.69, "lower_mark_eV": -6.0, "upper_mark_eV": -1.0}}, "states_at_the_fermi_level_per_eV_per_atom": 0.65, "mean_states_per_eV_per_atom_in_ranges_from_the_fermi_level": {"−1.5 to 0 eV": 1.17, "−0.3 to 0 eV": 0.76, "0 to 0.3 eV": 0.62, "0 to 1.5 eV": 0.8}, "shares_at_the_fermi_level_percent": {"Pd 4d": 37, "Pt 5d": 28, "Mo 4d": 22, "the rest": 13}, "states_at_the_fermi_level_per_eV_per_atom_of_its_element": {"Mo 4d": 1.0, "Pd 4d": 0.57, "Pt 5d": 0.42}}, "ground_state": {"method": "r²SCAN", "program": "our DFT code", "energy_above_hull_meV_per_atom": 0, "magnetic_order": "none"}, "notes_on_the_results": {"notes": ["Within 1.5 eV of the Fermi level the density of states, per eV and atom and averaged over about 0.1 eV, is highest (1.64) at −0.55 eV. Within 1.5 eV of the Fermi level it is lowest (0.48) at the upper end of that range."]}, "run_times": {"this_property": ["Our DFT code, r²SCAN single point with density of states (14 atoms, 288 k-points, 1,815-point k-mesh for the density of states): 33 s on 16 vCPUs (AMD EPYC)."]}}